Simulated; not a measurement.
{"material": "amorphous SiO₂/largely crystalline HfO₂ with an oxide layer of 75% Y and 25% Gd", "family": "dipole layers between amorphous silica and largely crystalline hafnia", "design": {"dopant": "Y", "codopant": "Gd", "share": 25}, "added_cations_1e14_per_cm2": {"Gd": 1.81, "Y": 5.44}, "method": "Learned potentials made this structure. NEP89 quenched the two films, and PET-MAD relaxed them, and then, with every mass set to 25 u, melted the middle of the stack at 5000 K, held it at 3200 K for 4.5 ps, cooled it to 1400 K in 9 ps and then to 100 K, and relaxed it. r²SCAN in VASP at 420 eV (PAW, Γ point, dipole correction) then relaxed it for up to 12 steps, towards 0.12 eV/Å. Atoms tagged 0 stayed where the potentials put them, and those tagged 2 moved as one body. A threshold shift is the vacuum step of a blank, which is the same stack with a layer of HfO₂, less this stack's. The learned potential is poor for open 4f shells, so it melted Y in place of Gd, and only the DFT relaxation tells the two apart. There Gd is trivalent, with its 4f electrons held in the core, so their levels are left out of the gap. Our DFT code has no PAW file of Eu, Gd or Yb with 4f in the core, so VASP calculated these cells. The undoped ones are our DFT code's.", "check_against_measurements": "This method missed its check: for six elements, differences between mean shifts were 0.32 V off, where 0.25 was allowed and predicting no change gives 0.44. That supports a large change's direction, and not its size. The other quantities are unchecked. Measured with Gd alone, in other stacks: about −0.35 V from a cap of unknown dose, though +0.11 V without the gate's silicon overlayer (Caraveo-Frescas et al., Applied Physics Letters, 2012). Measured with Y alone, in other stacks: −0.14 V for 0.1 nm of its oxide, and −0.22 V for 0.7 nm (Zheng et al., IEEE Transactions on Electron Devices, 2022).", "limits": "There is no silicon channel, gate metal or fixed charge, and the layer was put at the interface by hand. The potentials have no explicit long-range electrostatics. PET-MAD's energies favour large dipoles more than r²SCAN's do, so it probably exaggerates differences between layers. The slab's free faces can set its gap. The melt's height is fixed by an assumed volume for each oxide, which the added thickness mostly repeats.", "note": "This is one small glass. Its step scatters from glass to glass by 0.6 to 1.2 V, depending on the layer, so only the mean of many is a prediction. A state's shares are of its weight inside VASP's PAW spheres, and another division would give other shares.", "zero_of_the_shifts": "The blank only adds HfO₂ to HfO₂, which should shift nothing, yet its vacuum step lies 0.26 ± 0.05 V from that of the stack with no layer, for an unknown cause. So the zero of these shifts is unsure by about that much, and those from the blank were mostly more negative than the measured ones.", "threshold_shift_of_all_cells_V": {"mean": -0.417, "standard_error": 0.066, "cells": 128, "mean_from_the_stack_with_no_layer": -0.152}, "r2SCAN": {"vacuum_step_hafnia_less_silica_eV": -1.579, "slab_gap_eV": 4.025, "highest_filled_state_shares": {"O": 0.94, "Si": 0.02, "Hf": 0.0, "Y": 0.05, "Gd": 0.0}, "lowest_empty_state_shares": {"O": 0.2, "Si": 0.01, "Hf": 0.45, "Y": 0.23, "Gd": 0.11}, "threshold_shift_V": 0.812, "largest_force_left_eV_per_angstrom": 0.127, "dopants": {"Gd": {"effective_coordination_number": 5.06, "oxygen_bond_angstrom": 2.302, "share_of_its_oxygens_on_Si": 0.5, "share_of_its_oxygens_on_Hf": 0.5}, "Y": {"effective_coordination_number": 5.05, "oxygen_bond_angstrom": 2.256, "share_of_its_oxygens_on_Si": 0.44, "share_of_its_oxygens_on_Hf": 0.52}}, "Si_O_Si_bridges": 42, "oxygens_on_one_Si": 12, "O_O_bonds": 0}, "structure_from_the_learned_potentials": {"cell_angstrom": [10.5, 10.5, 29.0], "elements": "O Si Si O O Si Si O O Si O O O O O O Si Si O O O O O Si O O O O O Si O O Si Si Si O O O O O Si O Si O O Si O Si O O O O O O Si Si Si O Si O Si O O O O O Si Si Si O O O O O Hf O O O O O Hf O Hf O Hf O O O O Hf O O O O O Hf O Hf Hf O Hf O O Hf Hf O O O O Hf O O Hf O O Hf Hf O Hf Hf O Hf Hf O O O Hf O O O O Hf O Hf O O Hf Hf O O O O O O Y O O Y O O O Y O O O O Y Y O O Gd Y Gd O", "tags": "10001001011011011111001100001111101001110010110010011001110010110010011122221221212122121122222112222121121211221221121211111121211221122211111111111111111111111111", "positions_angstrom": [[7.777, 5.27, 11.607], [0.858, 0.258, 6.453], [0.683, 7.931, 6.105], [0.767, 7.976, 7.735], [2.052, 2.62, 13.525], [5.648, 7.048, 6.359], [1.409, 3.101, 6.518], [4.949, 1.928, 13.685], [6.904, 7.275, 5.307], [2.124, 3.711, 9.505], [10.382, 9.129, 12.388], [8.52, 2.298, 7.98], [5.402, 1.197, 16.487], [0.136, 4.451, 15.331], [2.857, 6.079, 7.824], [1.418, 5.218, 9.649], [1.36, 9.711, 12.885], [7.358, 4.646, 13.045], [8.179, 10.118, 11.346], [1.864, 8.154, 9.72], [10.346, 3.455, 6.26], [1.143, 9.414, 5.571], [1.52, 2.803, 10.759], [9.39, 9.097, 11.078], [4.306, 6.373, 5.703], [8.108, 4.556, 6.759], [7.948, 8.412, 7.392], [8.141, 2.042, 5.507], [8.84, 7.594, 11.044], [7.85, 2.698, 9.398], [7.975, 3.132, 12.924], [3.552, 6.494, 10.453], [5.493, 0.446, 13.483], [8.178, 8.204, 5.771], [6.756, 0.064, 10.677], [1.36, 10.481, 7.975], [1.685, 6.778, 5.577], [2.459, 8.532, 12.993], [6.424, 9.588, 9.409], [1.837, 0.439, 11.952], [8.206, 0.493, 6.061], [6.148, 6.028, 7.507], [9.359, 3.222, 12.038], [6.993, 0.261, 7.155], [2.063, 1.591, 16.068], [1.48, 2.028, 12.149], [1.627, 2.932, 8.105], [8.802, 3.104, 6.584], [10.144, 9.59, 9.747], [5.395, 8.51, 7.089], [6.852, 3.969, 9.01], [9.029, 3.115, 10.462], [3.704, 3.781, 9.738], [9.749, 0.4, 6.575], [2.838, 5.842, 6.23], [3.683, 8.442, 14.1], [7.808, 6.486, 10.475], [6.278, 6.798, 10.3], [6.639, 9.308, 7.824], [1.596, 1.596, 5.885], [9.902, 5.297, 14.147], [2.412, 4.269, 5.945], [5.685, 0.059, 11.878], [6.938, 1.568, 10.078], [9.667, 7.594, 5.581], [8.064, 9.692, 5.066], [2.382, 6.559, 9.377], [0.899, 9.18, 8.826], [7.376, 5.182, 8.076], [8.42, 5.966, 9.046], [8.81, 6.482, 18.244], [10.311, 1.981, 12.536], [4.586, 6.526, 22.123], [4.256, 8.275, 23.934], [3.108, 10.026, 23.508], [7.065, 4.776, 23.887], [0.762, 3.194, 18.274], [9.51, 8.279, 23.931], [7.108, 10.029, 21.928], [10.454, 6.799, 14.327], [0.444, 1.276, 22.401], [2.885, 8.152, 15.526], [5.701, 4.775, 22.409], [3.241, 4.77, 19.844], [3.111, 3.026, 23.505], [1.813, 4.781, 23.884], [0.845, 10.026, 18.302], [7.114, 6.52, 21.926], [8.468, 8.248, 20.052], [7.392, 10.004, 19.815], [4.584, 3.026, 22.115], [4.582, 10.029, 22.123], [9.835, 6.53, 22.118], [1.812, 1.276, 23.874], [9.509, 4.781, 23.934], [2.134, 10.078, 19.851], [3.423, 6.655, 18.077], [8.364, 6.526, 23.511], [5.699, 1.278, 22.413], [9.507, 1.272, 23.929], [8.362, 3.027, 23.516], [7.562, 8.534, 15.749], [1.858, 3.03, 21.921], [2.126, 2.996, 19.723], [4.715, 4.74, 18.368], [7.114, 3.027, 21.93], [0.772, 1.289, 20.258], [9.834, 3.03, 22.126], [3.547, 2.966, 18.054], [7.203, 10.447, 16.271], [9.828, 10.026, 22.113], [7.068, 8.276, 23.88], [9.907, 4.746, 18.734], [1.858, 10.023, 21.921], [1.863, 6.526, 21.921], [7.378, 3.048, 19.815], [7.332, 6.511, 19.764], [4.253, 1.281, 23.934], [4.685, 8.24, 18.645], [3.111, 6.525, 23.509], [3.27, 1.258, 19.907], [4.812, 1.315, 18.476], [2.128, 6.503, 19.786], [8.69, 3.212, 18.209], [0.727, 4.818, 20.299], [0.69, 8.201, 20.165], [0.449, 4.78, 22.407], [8.672, 9.879, 18.142], [1.815, 8.278, 23.878], [9.116, 0.733, 15.935], [4.76, 4.73, 16.238], [8.362, 10.025, 23.51], [7.065, 1.28, 23.889], [9.912, 8.252, 18.534], [5.934, 8.235, 20.242], [4.255, 4.772, 23.928], [0.448, 8.28, 22.403], [5.697, 8.277, 22.409], [4.786, 7.305, 14.025], [5.943, 1.191, 20.207], [5.941, 4.889, 20.171], [8.427, 1.265, 19.974], [5.991, 6.601, 18.086], [3.248, 8.274, 20.073], [6.031, 6.242, 15.336], [8.203, 5.394, 14.292], [6.099, 9.891, 18.181], [4.978, 5.128, 10.841], [0.881, 10.22, 14.374], [0.814, 6.334, 18.187], [8.488, 4.805, 20.18], [9.908, 1.327, 18.397], [0.217, 8.317, 16.498], [5.988, 3.07, 18.392], [10.117, 4.545, 12.698], [4.318, 9.939, 14.132], [0.353, 2.118, 14.948], [2.003, 9.98, 16.437], [5.833, 4.895, 13.361], [6.863, 0.155, 14.3], [1.452, 6.552, 16.125], [4.003, 2.635, 15.437], [9.499, 8.841, 14.775], [3.529, 9.932, 18.107]]}, "structure_after_r2SCAN": {"cell_angstrom": [10.5, 10.5, 29.0], "elements": "O Si Si O O Si Si O O Si O O O O O O Si Si O O O O O Si O O O O O Si O O Si Si Si O O O O O Si O Si O O Si O Si O O O O O O Si Si Si O Si O Si O O O O O Si Si Si O O O O O Hf O O O O O Hf O Hf O Hf O O O O Hf O O O O O Hf O Hf Hf O Hf O O Hf Hf O O O O Hf O O Hf O O Hf Hf O Hf Hf O Hf Hf O O O Hf O O O O Hf O Hf O O Hf Hf O O O O O O Y O O Y O O O Y O O O O Y Y O O Gd Y Gd O", "tags": "10001001011011011111001100001111101001110010110010011001110010110010011122221221212122121122222112222121121211221221121211111121211221122211111111111111111111111111", "positions_angstrom": [[7.78, 5.215, 11.556], [0.858, 0.258, 6.453], [0.683, 7.931, 6.105], [0.767, 7.976, 7.735], [2.03, 2.648, 13.424], [5.648, 7.048, 6.359], [1.409, 3.101, 6.518], [4.871, 1.946, 13.404], [6.904, 7.275, 5.307], [2.077, 3.736, 9.486], [10.4, 9.117, 12.178], [8.52, 2.298, 7.98], [5.315, 1.15, 16.167], [0.053, 4.463, 15.243], [2.857, 6.079, 7.824], [1.369, 5.242, 9.61], [1.367, 9.697, 12.671], [7.3, 4.551, 12.954], [8.146, 10.15, 11.294], [1.847, 8.175, 9.734], [10.346, 3.455, 6.26], [1.143, 9.414, 5.571], [1.412, 2.846, 10.709], [9.314, 9.095, 10.962], [4.306, 6.373, 5.703], [8.108, 4.556, 6.759], [7.948, 8.412, 7.392], [8.141, 2.042, 5.507], [8.727, 7.609, 11.054], [7.807, 2.674, 9.369], [7.922, 3.039, 12.862], [3.491, 6.495, 10.481], [5.398, 0.454, 13.287], [8.178, 8.204, 5.771], [6.713, 0.053, 10.612], [1.36, 10.481, 7.975], [1.685, 6.778, 5.577], [2.463, 8.517, 12.763], [6.427, 9.528, 9.394], [1.865, 0.458, 11.794], [8.206, 0.493, 6.061], [6.148, 6.028, 7.507], [9.316, 3.11, 11.989], [6.993, 0.261, 7.155], [1.999, 1.514, 15.86], [1.455, 2.022, 12.061], [1.627, 2.932, 8.105], [8.802, 3.104, 6.584], [10.043, 9.549, 9.612], [5.395, 8.51, 7.089], [6.852, 3.969, 9.01], [8.997, 3.024, 10.426], [3.651, 3.78, 9.755], [9.749, 0.4, 6.575], [2.838, 5.842, 6.23], [3.701, 8.426, 13.847], [7.766, 6.453, 10.459], [6.234, 6.742, 10.275], [6.639, 9.308, 7.824], [1.596, 1.596, 5.885], [9.82, 5.256, 14.019], [2.412, 4.269, 5.945], [5.566, -0.009, 11.72], [6.864, 1.551, 10.01], [9.667, 7.594, 5.581], [8.064, 9.692, 5.066], [2.356, 6.569, 9.369], [0.899, 9.18, 8.826], [7.376, 5.182, 8.076], [8.42, 5.97, 9.038], [8.672, 6.418, 17.823], [10.293, 1.889, 12.484], [4.449, 6.456, 21.693], [4.119, 8.206, 23.504], [2.97, 9.956, 23.078], [6.928, 4.706, 23.457], [0.626, 3.119, 17.843], [9.372, 8.209, 23.501], [6.97, 9.96, 21.498], [10.399, 6.746, 14.046], [0.306, 1.206, 21.971], [2.939, 8.082, 15.276], [5.563, 4.706, 21.979], [3.082, 4.71, 19.456], [2.973, 2.956, 23.075], [1.675, 4.712, 23.454], [0.732, 9.946, 17.945], [6.976, 6.45, 21.496], [8.337, 8.164, 19.646], [7.261, 9.917, 19.415], [4.446, 2.956, 21.685], [4.445, 9.959, 21.693], [9.698, 6.46, 21.688], [1.674, 1.206, 23.444], [9.371, 4.712, 23.504], [2.022, 10.026, 19.462], [3.273, 6.596, 17.718], [8.226, 6.457, 23.081], [5.561, 1.208, 21.982], [9.369, 1.202, 23.499], [8.225, 2.957, 23.086], [7.456, 8.493, 15.445], [1.721, 2.96, 21.491], [1.972, 2.94, 19.311], [4.558, 4.674, 18.011], [6.976, 2.957, 21.5], [0.642, 1.232, 19.858], [9.697, 2.96, 21.696], [3.423, 2.93, 17.685], [7.117, 10.397, 15.985], [9.691, 9.956, 21.683], [6.93, 8.206, 23.45], [9.772, 4.677, 18.294], [1.721, 9.954, 21.49], [1.725, 6.456, 21.491], [7.259, 2.989, 19.399], [7.211, 6.446, 19.344], [4.115, 1.211, 23.503], [4.544, 8.182, 18.264], [2.973, 6.455, 23.079], [3.119, 1.223, 19.51], [4.676, 1.27, 18.104], [1.988, 6.444, 19.41], [8.554, 3.134, 17.807], [0.572, 4.726, 19.877], [0.556, 8.128, 19.781], [0.312, 4.71, 21.976], [8.554, 9.792, 17.767], [1.678, 8.208, 23.448], [9.063, 0.709, 15.668], [4.555, 4.742, 15.922], [8.224, 9.956, 23.08], [6.927, 1.211, 23.458], [9.801, 8.17, 18.15], [5.802, 8.159, 19.833], [4.118, 4.702, 23.498], [0.31, 8.21, 21.973], [5.559, 8.208, 21.979], [4.85, 7.342, 13.712], [5.8, 1.108, 19.803], [5.806, 4.856, 19.762], [8.263, 1.192, 19.557], [5.859, 6.56, 17.662], [3.113, 8.208, 19.685], [5.973, 6.276, 15.154], [8.136, 5.318, 14.198], [5.983, 9.8, 17.798], [4.918, 5.122, 10.857], [0.855, 10.189, 14.147], [0.669, 6.28, 17.847], [8.352, 4.745, 19.736], [9.78, 1.233, 18.026], [0.177, 8.246, 16.176], [5.848, 3.026, 18.019], [10.073, 4.426, 12.63], [4.234, 9.961, 13.969], [0.27, 2.122, 14.847], [1.948, 9.909, 16.11], [5.772, 4.818, 13.228], [6.797, 0.164, 14.048], [1.488, 6.46, 15.837], [3.865, 2.64, 15.123], [9.434, 8.792, 14.464], [3.438, 9.886, 17.786]]}, "run_times": ["melt and quench of 2 cells with the learned potential PET-MAD, 64 runs (164 atoms): 2,762 to 4,802 s each on 4 vCPUs (AMD EPYC, Intel Xeon).", "r²SCAN relaxation in VASP, 128 runs (164 atoms): 996 to 7,577 s each on 16 vCPUs (AMD EPYC, Intel Xeon).", "HSE06 single point in VASP, 4 runs (164 atoms): 1,537 to 2,194 s each on 16 vCPUs (AMD EPYC, Intel Xeon)."]}